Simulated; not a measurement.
{"formula": "InCrTe3", "space_group": "P2_1/m", "property": "band gap", "method": {"name": "HSE06, without phonons or spin–orbit coupling", "program": "dft", "known_error": "In our tests HSE06 left no gap in two magnets that are measured to have one of about 1 eV or more."}, "notes": ["The calculation keeps the crystal's symmetry, so it could miss a gap that needs orbitals or charges to order, or atoms to pair.", "The remaining notes are on the crystal's structure and ground state.", "r²SCAN+rVV10 can give a metal moments that are too large, or that the real one lacks, and can choose the wrong order."], "structure": {"cell": {"a": 7.299, "b": 4.098, "c": 9.754, "beta": 90.71}, "sites": [["In", "2e", 0.0962, 0.25, 0.2737], ["Cr", "2e", 0.4176, 0.25, 0.6647], ["Te", "2e", 0.1222, 0.25, 0.8379], ["Te", "2e", 0.4525, 0.25, 0.1736], ["Te", "2e", 0.7254, 0.25, 0.502]], "relaxed_in": "r²SCAN+rVV10", "starting_structure": "a calculated one from the Alexandria database"}, "values": {"band_gap_eV": 0.0}, "ground_state": {"method": "r²SCAN+rVV10", "program": "dft", "energy_above_hull_meV_per_atom": 66, "band_gap_eV": 0.0, "band_gap_with_spin_orbit_eV": 0.0, "magnetic_order": "antiferromagnetic"}, "notes_on_the_results": {"notes": ["The valence and conduction bands overlap, by at least 0.36 eV.", "The remaining notes are on the crystal's structure and ground state.", "Spin–orbit coupling takes the ground state's density of states at the Fermi level from 0.16 to 0.23 per eV per atom."]}, "run_times": {"this_property": ["HSE06 single point with band energies, 2 runs (20 atoms, 30 k-points, bands at 7 k-points, spin-polarised): 1.8 to 3.7 min each on 32 vCPUs (Intel Xeon).", "PBEsol+U single point, 6 runs (20 atoms, 6 k-points, spin-polarised): 12 to 41 s each on 4 vCPUs (Intel Xeon), summing to 2.9 min.", "PBEsol+U search for the lowest filling of the orbitals (20 atoms, 6 k-points, spin-polarised, light settings): 68 s on 4 vCPUs (Intel Xeon).", "Together these used 3.2 vCPU-hours."]}}